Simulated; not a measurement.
{"formula": "La2SnSb", "space_group": "Cmcm", "property": "orbital make-up of the electronic states", "method": {"name": "r²SCAN+rVV10, with Löwdin's projections of the states", "program": "our DFT code", "known_error": "In our tests on 61 crystals, our DFT code and VASP agreed within 0.05 eV on a centre and 1 point on a share nine times in ten, but another choice of orbitals often changes a share by 10 to 60% of itself, and typically moves a centre by 0.1 eV, or by 0.3 for an early metal's d and 0.7 for a metal's p."}, "notes": ["Our DFT code projects the states on free atoms' orbitals, made orthogonal by Löwdin's method, and our own script averages over energy, so counts and shares are approximate.", "A shell's centre is the mean energy of the middle 80% of its filled states, over all its element's atoms, and its marks are the means around their 10% and 90% points. Its count includes its share of the bonds, so a formally empty shell has one too.", "Energies are from the Fermi level, and states are counted down to −12 eV, or −17 for La 5d, Sn 5s, Sn 5p, Sb 5s and Sb 5p. A shell may have gaps between its marks, so its centre is a mean and needn't be a level. Weight in a distant band can pull a mark far out, and the centre too.", "Densities of states are of both spins, and are converged to about 5%, except beside narrow peaks and in dips. Those at the Fermi level are averaged over about 0.1 eV, so beside a steep edge they take in its tail.", "The rest of the states lies in shells that aren't named, such as most elements' outer s, or in no orbital, as between the atoms. Most metals' empty p shells aren't projected on, so their neighbours' counts and shares take in part of that weight.", "The d shell of La is wide enough to take in part of the neighbours' states, so its weight in the filled states and at the Fermi level can be too high.", "The f shell of La is empty in the free atom, so its count is mixed in from other states, and its weight in the filled states and at the Fermi level depends much on the projection.", "These states are calculated without spin–orbit coupling, which would split Sb 5p and Sn 5p."], "values": {"filled_shells": {"La 5d": {"electrons_per_atom": 2.1, "centre_eV": null, "lower_mark_eV": null, "upper_mark_eV": -0.3}, "La 4f": {"electrons_per_atom": 0.1, "centre_eV": -1.55, "lower_mark_eV": -4.3, "upper_mark_eV": -0.4}, "Sn 5s": {"electrons_per_atom": 1.4, "centre_eV": -7.16, "lower_mark_eV": -8.5, "upper_mark_eV": -5.0}, "Sn 5p": {"electrons_per_atom": 2.8, "centre_eV": -1.96, "lower_mark_eV": -4.1, "upper_mark_eV": -0.8}, "Sb 5s": {"electrons_per_atom": 1.5, "centre_eV": -8.8, "lower_mark_eV": -9.1, "upper_mark_eV": -8.5}, "Sb 5p": {"electrons_per_atom": 3.7, "centre_eV": -2.0, "lower_mark_eV": -3.0, "upper_mark_eV": -1.3}}, "states_at_the_fermi_level_per_eV_per_atom": 0.5, "mean_states_per_eV_per_atom_in_ranges_from_the_fermi_level": {"−1.5 to 0 eV": 0.55, "−0.3 to 0 eV": 0.56, "0 to 0.3 eV": 0.39, "0 to 1.5 eV": 0.68}, "shares_at_the_fermi_level_percent": {"La 5d": 68, "Sn 5p": 21, "La 4f": 4, "Sb 5p": 3, "the rest": 4}, "states_at_the_fermi_level_per_eV_per_atom_of_its_element": {"La 5d": 0.68, "La 4f": 0.043, "Sn 5s": 0.004, "Sn 5p": 0.41, "Sb 5s": 0.001, "Sb 5p": 0.058}}, "structure": {"cell": {"a": 4.729, "b": 25.18, "c": 4.504}, "sites": [["La", "4c", 0, 0.0637, 0.25], ["La", "4c", 0, 0.3156, 0.25], ["Sn", "4c", 0, 0.4575, 0.25], ["Sb", "4c", 0, 0.1882, 0.25]], "relaxed_in": "r²SCAN+rVV10", "starting_structure": "a calculated one from the Alexandria database"}, "ground_state": {"method": "r²SCAN+rVV10", "program": "our DFT code", "energy_above_hull_meV_per_atom": 14, "magnetic_order": "none"}, "notes_on_the_results": {"notes": ["Part of La 5d lies far down, among the s bands, which pull its lower mark down to −6.5 eV, and can pull its centre too, which comes out at −1.97 eV, so neither is given as a value.", "Within 1.5 eV of the Fermi level the density of states, per eV and atom and averaged over about 0.1 eV, is highest (1.48) at the upper end of that range. Within 1.5 eV of the Fermi level it is lowest (0.15) at −0.70 eV."]}, "run_times": {"this_property": ["Our DFT code, r²SCAN+rVV10 single point with density of states (8 atoms, 8×8×8 k-mesh, 2,940-point k-mesh for the density of states): 61 s on 16 vCPUs (AMD EPYC)."]}}